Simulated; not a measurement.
{"formula": "C13H13Cl2CuN3OS", "space_group": "P-1", "property": "orbital make-up of the electronic states", "method": {"name": "r²SCAN+rVV10, with Löwdin's projections of the states", "program": "our DFT code", "known_error": "In our tests on 61 crystals, our DFT code and VASP agreed within 0.05 eV on a centre and 1 point on a share nine times in ten, but another choice of orbitals often changes a share by 10 to 60% of itself, and typically moves a centre by 0.1 eV, or by 0.3 for an early metal's d and 0.7 for a metal's p."}, "notes": ["Our DFT code projects the states on free atoms' orbitals, made orthogonal by Löwdin's method, and our own script averages over energy, so counts and shares are approximate.", "A shell's centre is the mean energy of the middle 80% of its filled states, over all its element's atoms, and its marks are the means around their 10% and 90% points. Its count includes its share of the bonds, so a formally empty shell has one too.", "Energies are from the valence-band top, and states are counted down to −12 eV. A shell may have gaps between its marks, so its centre is a mean and needn't be a level. Weight in a distant band can pull a mark far out, and the centre too.", "The shares of the highest filled and the lowest empty state are means over any states that are degenerate with them. Those within 0.3 eV can differ, since a flatter band nearby can outweigh that state.", "The rest of the states lies in shells that aren't named, such as most elements' outer s, or in no orbital, as between the atoms. Most metals' empty p shells aren't projected on, so their neighbours' counts and shares take in part of that weight.", "The remaining notes are on the crystal's structure and ground state.", "r²SCAN binds monovalent Cu in oxides too weakly against divalent Cu and the metal, by about 0.1 eV for each Cu atom in our test against measurement. So it makes Cu₂O unstable against CuO and Cu, though the real one is stable. r²SCAN binds monovalent Cu in halides too weakly against divalent Cu and the metal, by 0.3 to 0.5 eV for each Cu atom in our tests against measurement. So it makes the real CuCl, CuBr and CuI unstable, and halides with less Cu too stable.", "Without a U, the gap in r²SCAN+rVV10 of a compound with moments on an open d shell can be several times too narrow.", "r²SCAN+rVV10 can choose the wrong magnetic order, or give one to a crystal that really has none."], "caution": "Some of these results are doubtful; see the notes after them.", "structure": {"cell": {"a": 7.715, "b": 8.958, "c": 10.367, "alpha": 91.33, "beta": 98.42, "gamma": 95.44}, "sites": [["N", "2i", 0.0983, 0.1709, 0.1019], ["N", "2i", 0.1374, 0.0008, 0.2618], ["N", "2i", 0.161, 0.7363, 0.006], ["H", "2i", 0.0559, 0.6625, 0.6611], ["H", "2i", 0.1175, 0.4698, 0.7606], ["H", "2i", 0.179, 0.1174, 0.675], ["H", "2i", 0.208, 0.5031, 0.2559], ["H", "2i", 0.2325, 0.1935, 0.1172], ["H", "2i", 0.2551, 0.3106, 0.9306], ["H", "2i", 0.2676, 0.0245, 0.2547], ["H", "2i", 0.3529, 0.761, 0.6185], ["H", "2i", 0.3662, 0.4552, 0.6586], ["H", "2i", 0.3746, 0.6407, 0.1003], ["H", "2i", 0.3837, 0.9155, 0.4267], ["H", "2i", 0.4276, 0.2681, 0.683], ["H", "2i", 0.4518, 0.6054, 0.4074], ["Cu", "2i", 0.3258, 0.855, 0.9091], ["C", "2i", 0.0127, 0.2515, 0.0036], ["C", "2i", 0.0234, 0.063, 0.1734], ["C", "2i", 0.0377, 0.413, 0.8257], ["C", "2i", 0.0635, 0.1467, 0.6125], ["C", "2i", 0.0791, 0.2354, 0.5051], ["C", "2i", 0.0704, 0.7311, 0.5779], ["C", "2i", 0.1042, 0.9067, 0.3636], ["C", "2i", 0.1159, 0.3243, 0.9195], ["C", "2i", 0.1418, 0.5726, 0.184], ["C", "2i", 0.2354, 0.6492, 0.0988], ["C", "2i", 0.2366, 0.786, 0.5534], ["C", "2i", 0.2543, 0.8726, 0.4465], ["C", "2i", 0.4173, 0.3595, 0.6155], ["O", "2i", 0.138, 0.9768, 0.8429], ["S", "2i", 0.2861, 0.2984, 0.4614], ["Cl", "2i", 0.4853, 0.6676, 0.8664], ["Cl", "2i", 0.4893, 0.9628, 0.1588]], "relaxed_in": "r²SCAN+rVV10", "starting_structure": "a measured one from the Crystallography Open Database"}, "values": {"filled_shells": {"N 2p": {"electrons_per_atom": 3.4, "centre_eV": -6.1, "lower_mark_eV": -10.3, "upper_mark_eV": -1.7}, "H 1s": {"electrons_per_atom": 0.6, "centre_eV": -6.39, "lower_mark_eV": -10.3, "upper_mark_eV": -3.7}, "Cu 3d": {"electrons_per_atom": 9.3, "centre_eV": -2.67, "lower_mark_eV": -4.6, "upper_mark_eV": -1.1}, "C 2p": {"electrons_per_atom": 2.7, "centre_eV": -5.35, "lower_mark_eV": -9.4, "upper_mark_eV": -1.6}, "O 2p": {"electrons_per_atom": 4.7, "centre_eV": -4.92, "lower_mark_eV": -8.8, "upper_mark_eV": -1.8}, "S 3p": {"electrons_per_atom": 4.0, "centre_eV": -2.57, "lower_mark_eV": -6.4, "upper_mark_eV": -0.1}, "Cl 3p": {"electrons_per_atom": 5.6, "centre_eV": -2.37, "lower_mark_eV": -4.1, "upper_mark_eV": -1.1}}, "shares_within_0.3_eV_of_the_valence_band_top_percent": {"S 3p": 56, "C 2p": 34, "H 1s": 3, "N 2p": 3, "Cl 3p": 1, "O 2p": 1, "the rest": 2}, "shares_within_0.3_eV_of_the_conduction_band_bottom_percent": {"Cu 3d": 56, "Cl 3p": 22, "N 2p": 8, "O 2p": 5, "C 2p": 2, "H 1s": 1, "the rest": 6}, "shares_of_the_highest_filled_state_percent": {"S 3p": 59, "C 2p": 33, "H 1s": 3, "N 2p": 2, "Cl 3p": 2, "the rest": 2}, "shares_of_the_lowest_empty_state_percent": {"Cu 3d": 56, "Cl 3p": 22, "N 2p": 7, "O 2p": 5, "C 2p": 2, "H 1s": 1, "the rest": 6}, "other_spins_edge_below_the_valence_band_top_eV": 0.01, "other_spins_edge_above_the_conduction_band_bottom_eV": 1.68, "top_and_bottom_have_opposite_spins": false}, "ground_state": {"method": "r²SCAN+rVV10", "program": "our DFT code", "energy_above_hull_meV_per_atom": 222, "magnetic_order": "ferromagnetic", "kind_of_order_is_decided_in_this_method": false}, "notes_on_the_results": {"notes": ["What a shell has below the lowest energy that is counted, as in the 2s bands of N, O and F, is left out, so its count can be short. That limit may run through a band here, so the marks and centres of N 2p and H 1s may depend on it.", "The remaining notes are on the crystal's structure and ground state.", "The magnetic order is undecided, since the lowest states are too close to rank with confidence."]}, "run_times": {"this_property": ["Our DFT code, r²SCAN+rVV10 single point with density of states (68 atoms, 48 k-points, 336-point k-mesh for the density of states, spin-polarised): 15 min on 16 vCPUs (Intel Xeon)."]}}